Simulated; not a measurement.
{"formula": "C18H20Li2O12", "space_group": "P-1", "property": "orbital make-up of the electronic states", "method": {"name": "r²SCAN+rVV10, with Löwdin's projections of the states", "program": "our DFT code", "known_error": "In our tests on 61 crystals, our DFT code and VASP agreed within 0.05 eV on a centre and 1 point on a share nine times in ten, but another choice of orbitals often changes a share by 10 to 60% of itself, and typically moves a centre by 0.1 eV, or by 0.3 for an early metal's d and 0.7 for a metal's p."}, "notes": ["Our DFT code projects the states on free atoms' orbitals, made orthogonal by Löwdin's method, and our own script averages over energy, so counts and shares are approximate.", "A shell's centre is the mean energy of the middle 80% of its filled states, over all its element's atoms, and its marks are the means around their 10% and 90% points. Its count includes its share of the bonds, so a formally empty shell has one too.", "What a shell has below the lowest energy that is counted, as in the 2s bands of N, O and F, is left out, so its count can be short.", "Energies are from the valence-band top, and states are counted down to −12 eV. A shell may have gaps between its marks, so its centre is a mean and needn't be a level. Weight in a distant band can pull a mark far out, and the centre too.", "The shares of the highest filled and the lowest empty state are means over any states that are degenerate with them. Those within 0.3 eV can differ, since a flatter band nearby can outweigh that state.", "The rest of the states lies in shells that aren't named, such as most elements' outer s, or in no orbital, as between the atoms. Most metals' empty p shells aren't projected on, so their neighbours' counts and shares take in part of that weight."], "caution": "The crystal's structure or ground state is in some doubt; see the notes after the results.", "values": {"filled_shells": {"H 1s": {"electrons_per_atom": 0.6, "centre_eV": -5.96, "lower_mark_eV": -9.8, "upper_mark_eV": -2.8}, "C 2p": {"electrons_per_atom": 2.5, "centre_eV": -5.31, "lower_mark_eV": -9.2, "upper_mark_eV": -1.5}, "O 2p": {"electrons_per_atom": 4.7, "centre_eV": -4.26, "lower_mark_eV": -8.1, "upper_mark_eV": -1.5}}, "shares_within_0.3_eV_of_the_valence_band_top_percent": {"C 2p": 74, "O 2p": 24, "H 1s": 1, "the rest": 1}, "shares_within_0.3_eV_of_the_conduction_band_bottom_percent": {"C 2p": 70, "O 2p": 28, "the rest": 2}, "shares_of_the_highest_filled_state_percent": {"C 2p": 74, "O 2p": 24, "H 1s": 1, "the rest": 1}, "shares_of_the_lowest_empty_state_percent": {"C 2p": 70, "O 2p": 28, "H 1s": 1, "the rest": 2}}, "structure": {"cell": {"a": 7.457, "b": 7.758, "c": 9.139, "alpha": 62.14, "beta": 81.78, "gamma": 81.18}, "sites": [["Li", "2i", 0.1189, 0.2598, 0.1916], ["H", "2i", 0.0613, 0.2001, 0.9414], ["H", "2i", 0.1016, 0.0021, 0.0955], ["H", "2i", 0.2218, 0.5792, 0.1013], ["H", "2i", 0.2257, 0.5488, 0.9438], ["H", "2i", 0.3412, 0.8701, 0.947], ["H", "2i", 0.369, 0.8853, 0.6646], ["H", "2i", 0.4358, 0.0956, 0.8618], ["H", "2i", 0.4633, 0.1113, 0.5784], ["H", "2i", 0.4309, 0.1141, 0.1379], ["H", "2i", 0.5013, 0.4693, 0.7878], ["C", "2i", 0.0634, 0.7228, 0.4754], ["C", "2i", 0.1162, 0.1761, 0.5288], ["C", "2i", 0.1691, 0.6482, 0.6153], ["C", "2i", 0.168, 0.6827, 0.3492], ["C", "2i", 0.3497, 0.5625, 0.5727], ["C", "2i", 0.3484, 0.5807, 0.4135], ["C", "2i", 0.3746, 0.0152, 0.6804], ["C", "2i", 0.4334, 0.9643, 0.8474], ["C", "2i", 0.5009, 0.4817, 0.6644], ["O", "2i", 0.1057, 0.1422, 0.0508], ["O", "2i", 0.1256, 0.651, 0.7507], ["O", "2i", 0.1295, 0.7243, 0.2071], ["O", "2i", 0.1927, 0.1172, 0.6701], ["O", "2i", 0.1951, 0.1447, 0.4139], ["O", "2i", 0.2523, 0.4819, 0.0601]], "relaxed_in": "r²SCAN+rVV10", "starting_structure": "a measured one from the Crystallography Open Database"}, "ground_state": {"method": "r²SCAN+rVV10", "program": "our DFT code", "energy_above_hull_meV_per_atom": 157, "magnetic_order": "none"}, "notes_on_the_results": {"notes": ["The remaining notes are on the crystal's structure and ground state.", "Its volume ends 8% smaller than in the measured structure from which it began. The calculation leaves out thermal and zero-point expansion.", "In our tests on crystals of molecules, so narrow a gap in r²SCAN+rVV10 was typically 25 to 40% narrower than HSE06's, which may itself be too narrow."]}, "run_times": {"this_property": ["Our DFT code, r²SCAN+rVV10 single point with density of states (52 atoms, 48 k-points, 448-point k-mesh for the density of states): 1.7 min on 16 vCPUs (AMD EPYC)."]}}